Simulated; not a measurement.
{"formula": "Mn3VSe8", "space_group": "R-3m", "property": "one free layer's structure and bands, and the energy to peel it off the crystal", "method": {"name": "r²SCAN+rVV10", "program": "dft", "known_error": "Layers with moments or a Hubbard U are all but untested against measurement, and in our tests of r²SCAN+rVV10 on others its exfoliation energies lay within the wide scatter of measurements for three crystals and 35% under the one measurement for a fourth, and of gapless layers only graphene has been compared, whose work function it put 0.3 eV too low."}, "notes": ["The layer's values leave out spin–orbit coupling.", "The free layer keeps the order of spins that it has within the crystal, and no other was tried.", "r²SCAN can give a metal moments that the real one lacks, so the layer's may be false, and so may the bands that it has with them.", "The shortest contact between the crystal's layers is Se–Se.", "The layer was relaxed with about 14 Å of vacuum between its images, keeping its symmetry, and wasn't tested for distortions or unstable vibrations. Its cell is converged to about 0.3% by its stress, with any steps made between relaxations in fixed cells.", "The space group and the ground state are the bulk crystal's, as are the sizes of the errors in the later notes, though their warnings about the method hold for the layer too.", "The remaining notes are on the crystal's structure and ground state.", "Without a U, r²SCAN+rVV10 can turn an insulating sulfide or selenide with moments into a metal, as r²SCAN did GaV₄S₈ in our tests, though most such metals had no gap in HSE06 either.", "r²SCAN+rVV10 can give a metal moments that are too large, or that the real one lacks, and can choose the wrong order."], "caution": "Some of these results are doubtful; see the notes after them.", "values": {"exfoliation_energy_meV_per_Å2": 20.5, "exfoliation_energy_meV_per_atom": 73, "exfoliation_energy_from_a_better_stacking_meV_per_Å2": 22.3, "layer_band_gap_eV": 0.0, "layer_band_overlap_eV": 0.08, "layer_work_function_eV": 5.43, "layer_magnetic_order": "ferromagnetic", "layer_net_moment_μB_per_formula_unit": 10.06, "layer_thickness_between_outermost_nuclei_Å": 2.89, "layer_strain_when_freed_percent": -0.4, "layer_spacing_in_the_crystal_Å": 6.0, "shortest_contact_between_layers_Å": 3.72}, "structure": {"free_layer": {"layer_group_in_its_standard_setting": "p-3m1", "cell": {"a": 7.008, "b": 7.008, "gamma": 120.0}, "columns": ["element", "x", "y", "height_Å", "moment_within_its_sphere_μB"], "atoms": [["Mn", 0.0, 0.5, 0.0, 3.26], ["Mn", 0.5, 0.0, 0.0, 3.26], ["Mn", 0.5, 0.5, 0.0, 3.26], ["V", 0.0, 0.0, 0.0, 1.43], ["Se", 0.3358, 0.1679, -1.443, -0.17], ["Se", 0.8321, 0.1679, -1.443, -0.17], ["Se", 0.8321, 0.6642, -1.443, -0.17], ["Se", 0.3333, 0.6667, -1.426, -0.16], ["Se", 0.6667, 0.3333, 1.426, -0.16], ["Se", 0.1679, 0.3358, 1.443, -0.17], ["Se", 0.1679, 0.8321, 1.443, -0.17], ["Se", 0.6642, 0.8321, 1.443, -0.17]], "relaxed_in": "r²SCAN+rVV10"}, "bulk_crystal": {"cell": {"a": 7.033, "c": 18.01}, "sites": [["Mn", "9d", 0.5, 0, 0.5], ["V", "3b", 0, 0, 0.5], ["Se", "6c", 0, 0, 0.2459], ["Se", "18h", 0.1658, 0.8342, 0.0868]], "relaxed_in": "r²SCAN+rVV10", "starting_structure": "a calculated one from the Alexandria database"}}, "ground_state": {"method": "r²SCAN+rVV10", "program": "dft", "energy_above_hull_meV_per_atom": 14, "magnetic_order": "ferromagnetic"}, "notes_on_the_results": {"notes": ["By an estimate from runs of rigid layers, the crystal would gain 1.9 meV/Å² by sliding its layers to another stacking.", "The layer's bands overlap only slightly, and the method makes gaps too narrow, so the real layer may have one."]}, "run_times": {"this_property": ["r²SCAN+rVV10 single point, 10 runs (12 atoms, spin-polarised): from 9 s (64 k-points, cell with vacuum) to 64 s (704 k-points) on 16 vCPUs, summing to 6.5 min.", "r²SCAN+rVV10 relaxation in a fixed cell, 3 runs (12 atoms, 64 k-points, spin-polarised, cell with vacuum, 4 steps): 11 to 16 s each on 16 vCPUs (AMD EPYC), summing to 43 s.", "r²SCAN+rVV10 single point with band energies, 5 runs (12 atoms, 64 k-points, spin-polarised, cell with vacuum): from 18 s (bands at 34 k-points) to 40 s (bands at 57 k-points) on 16 vCPUs, summing to 2.2 min.", "Together these used 2.5 vCPU-hours."]}}